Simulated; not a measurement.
{"property": "how strain changes a hop's barrier", "host": "rock-salt MgO", "formula": "MgO", "defect": "an interstitial Co", "symbol": "Co_i", "method": "Plane-wave PAW DFT, in a supercell of 160 sites with one k-point away from Γ, Gaussian smearing of 0.01 eV and no symmetry, at 0 K and without vibrations, dispersion or spin–orbit coupling. The starts are the lowest form and the highest saddle of the lowest path for long-range travel that a search with elastic bands had found in r²SCAN, without strain and with an older build. r²SCAN relaxed the atoms to 0.005 eV/Å without strain, and to 0.01 at each strain of the series. The saddle, to twice those forces, came from a minimum-mode search that tested its curvature and order once but not its ends, and was mostly followed by relaxations across that mode and our own Newton steps along it. HSE06 and PBEsol each moved the atoms again, without strain. Each method has its own lattice and elastic constants, and its cutoff's middle is 570 eV in r²SCAN, 510 eV in HSE06 and 510 eV in PBEsol. Each relaxed cell was searched for lower electronic states, with an open shell's net spin held. A strained one starts from the unstrained structure and magnetic order, so another form may come lower under strain. Dipoles come from the stress less the perfect supercell's, averaged over the defect's own symmetry. Charged formation energies have Kumagai and Oba's correction, with r²SCAN's static permittivity and its slope in the strain. Their dipoles take the band edge's own slope, in place of the program's estimated offset. A barrier is a plain difference of energies.", "known_error": "This kind missed its check against measurements. The main methods missed five measured migration volumes, all small, by 93% of their mean size on average. Only one was in a host with a gap, germanium, where r²SCAN has the right sign but over twice the size. No saddle's anisotropy was checked. A migration volume can depend on the supercell's size, mostly in oxides and Ge. In r²SCAN a larger supercell changed 13 of 77 migration volumes by over 10% and 0.5 Å³, with a median of 19% among those. Ten of them were among the 32 in oxides, and two among the five in Ge.", "definitions": "Strain and stress are positive in tension. The conventional cell's a lies along x and its b in the plane of x and y, and tensors are listed as xx, yy, zz, yz, xz and xy. The elastic dipole is minus the formation energy's slope in the strain, with the atoms' chemical potentials fixed. The relaxation volume is that energy's slope in the pressure, where 1 Å³ is 6.24 meV/GPa. It's the crystal's change of volume at a fixed number of sites. An atom's listed neighbours are only its nearest, and may leave out bonds that are over about a tenth longer. A charged defect's values depend on where its electrons go, and have the Fermi level tied to the valence band's top unless they name the conduction band. Where a strain splits either edge, dipoles and slopes take its mean. The barrier is the saddle's energy over the lowest form's, which needn't lie beside it, and leaves out the defect's formation. The migration dipole is the saddle's less the mean over the lowest form's orientations, and a positive migration volume means that pressure raises the barrier. Under biaxial strain the crystal is a film on the named plane with a free face, and under uniaxial stress a bar along the named direction with free sides, both by linear elasticity. Slopes are for the printed orientation under each equivalent plane or direction. The series takes at each sign the one that lowers the energy most, as if the defect could turn, and does so for the form and the saddle separately, so it gives the easiest copy of this hop, which needn't be enough for long-range travel. The barrier's slopes hold only while a strain splits the lowest form's orientations by less than kT.", "notes": ["Another saddle on the path lay within 0.15 eV of this one, and could become the highest under strain.", "Another form lay within 0.15 eV of the lowest, and could fall below it under strain.", "This charge needn't be the stable one at a given Fermi level.", "All the methods share a supercell and k-point that needn't have the host's symmetry. Where an unpaired electron has nearly equal orbitals to choose from, that can pick one or turn the dipole."], "host_crystal": {"space_group": "Fm-3m", "a_b_c_Å": {"r²SCAN": [4.204, 4.204, 4.204], "HSE06": [4.202, 4.202, 4.202], "PBEsol": [4.215, 4.215, 4.215]}, "volume_per_atom_Å3": {"r²SCAN": 9.29, "HSE06": 9.27, "PBEsol": 9.36}, "bulk_modulus_GPa": {"r²SCAN": 167, "HSE06": 167, "PBEsol": 157}, "elastic_constants_in_r²SCAN_GPa": {"C11": 310, "C12": 95, "C44": 157}, "band_gap_eV": {"r²SCAN": 5.69, "HSE06": 6.55, "PBEsol": 4.62}, "gap_under_pressure_meV_per_GPa": {"r²SCAN": 61.2, "HSE06": 64.5, "PBEsol": 61.0}}, "lowest_form": {"charge": 1, "net_spin_μB": 2, "structure_in_r²SCAN": {"point_group_within_0.04_Å": "3m", "in_words": "One Co lies between the sites, with 1 O at 1.73 Å, 3 O at 2.08 Å, 3 Mg at 2.17 Å and 1 Mg at 2.47 Å. The host's other largest moves are Mg by 0.46 Å, Mg by 0.45 Å, Mg by 0.45 Å and O by 0.42 Å. The largest moments, in μB, are 1.70 on Co and 0.14 on O.", "nearest_atoms_Å": ["Co 0.00 0.00 0.00", "O 0.99 -1.01 1.00", "O -1.38 1.37 0.73", "O -1.37 -0.73 -1.38", "O 0.73 1.38 -1.37", "Mg -1.69 -0.97 0.97", "Mg 0.97 1.69 0.97", "Mg 0.96 -0.97 -1.69", "Mg -1.43 1.42 -1.43"]}, "Bader_charges_and_volumes_in_r²SCAN": "Co +0.41 e and 10.7 Å³; the perfect host's Mg +1.74 e and 4.4 Å³; the perfect host's O -1.74 e and 14.1 Å³", "elastic_dipole_eV": {"r²SCAN": [23.6, 23.6, 23.6, 0.0, 0.0, 0.0], "HSE06": [23.3, 23.3, 23.3, 0.0, 0.0, 0.0], "PBEsol": [22.3, 22.3, 22.3, 0.2, -0.2, 0.2]}, "relaxation_volume_Å3": {"r²SCAN": 22.7, "HSE06": 22.4, "PBEsol": 22.7}, "relaxation_volume_with_the_Fermi_level_at_the_conduction_band_Å3": {"r²SCAN": 32.5, "HSE06": 32.7, "PBEsol": 32.4}}, "saddle": {"charge": 1, "net_spin_μB": 2, "structure_in_r²SCAN": {"point_group_within_0.04_Å": "2/m", "in_words": "One Co lies between the sites, with 2 O at 1.79 Å and 2 Mg at 2.11 Å. One Mg has 2 O at 1.86 Å, 2 O at 2.09 to 2.14 Å, 1 Co at 2.11 Å and 1 Mg at 2.55 Å, and lies 0.63 Å from a site of Mg, which in the perfect crystal has 6 neighbours at a mean 2.10 Å. The host's other largest moves are Mg by 0.62 Å, O by 0.31 Å and O by 0.31 Å. The largest moments, in μB, are 1.70 on Co.", "nearest_atoms_Å": ["Mg -0.74 -0.75 -0.04", "Co 0.74 0.75 0.04", "O -0.52 2.02 0.04", "O 2.01 -0.53 0.04", "O -2.56 -0.34 0.03", "O -0.35 -2.57 0.03", "O -0.37 -0.37 -2.06", "Mg 2.23 2.24 0.11", "O -0.31 -0.31 2.01", "Mg -2.55 -2.55 0.04"]}, "Bader_charges_and_volumes_in_r²SCAN": "Co +0.42 e and 10.7 Å³; Mg +1.69 e and 4.3 Å³", "elastic_dipole_eV": {"r²SCAN": [31.0, 31.0, 10.9, 2.5, 2.5, 4.1], "HSE06": [30.6, 30.6, 10.6, 2.3, 2.3, 3.6], "PBEsol": [28.8, 28.8, 10.8, 2.4, 2.4, 4.4]}, "relaxation_volume_Å3": {"r²SCAN": 23.4, "HSE06": 23.0, "PBEsol": 23.2}, "relaxation_volume_with_the_Fermi_level_at_the_conduction_band_Å3": {"r²SCAN": 33.2, "HSE06": 33.3, "PBEsol": 33.0}}, "hop": {"largest_moves_between_its_ends": "Co by (-0.2, 0.3, -1.1) Å", "barrier_eV": {"r²SCAN": 0.3, "HSE06": 0.29, "PBEsol": 0.32}, "migration_dipole_eV": {"r²SCAN": [7.5, 7.5, -12.7, 2.5, 2.5, 4.1], "HSE06": [7.3, 7.3, -12.7, 2.3, 2.3, 3.6], "PBEsol": [6.5, 6.5, -11.5, 2.4, 2.4, 4.4]}, "migration_volume_Å3": {"r²SCAN": 0.7, "HSE06": 0.6, "PBEsol": 0.5}, "slopes_of_the_barrier": {"meV_per_%_of_biaxial_strain": {"(0 0 1)": {"r²SCAN": -227, "HSE06": -227, "PBEsol": -201}, "(0 1 0), (1 0 0)": {"r²SCAN": 98, "HSE06": 101, "PBEsol": 90}}, "meV_per_%_of_strain_under_uniaxial_stress": {"[1 1 0]": {"r²SCAN": -151, "HSE06": -147, "PBEsol": -141}, "[1 -1 0]": {"r²SCAN": -64, "HSE06": -70, "PBEsol": -48}, "[1 0 -1], [0 1 -1]": {"r²SCAN": 72, "HSE06": 72, "PBEsol": 68}, "[0 1 1], [1 0 1]": {"r²SCAN": 21, "HSE06": 24, "PBEsol": 16}}}, "classical_rates_with_an_assumed_prefactor_of_1e13_per_s": {"at_400_°C": {"log10_of_hops_per_s": {"r²SCAN": 10.8, "HSE06": 10.8, "PBEsol": 10.6}, "factor_at_1_GPa_of_pressure": {"r²SCAN": 0.93, "HSE06": 0.94, "PBEsol": 0.94}, "range_of_the_methods_in_decades": 0.2}}}, "agreement_of_the_methods": "Each of the defect's volumes and slopes has 3 methods. Of the 11 that aren't close to zero, they agree on every sign, and their range is a median 6% of the largest size.", "series_in_r²SCAN": {"hydrostatic_pressure": {"volume_change_%": [-1.5, 0.0, 1.5], "pressure_GPa": [2.58, 0.0, -2.42], "lowest_form": {"mean_distance_from_Co_to_its_1_nearest_O_Å": [1.73, 1.734, 1.739]}, "saddle": {"mean_distance_from_Co_to_its_2_nearest_O_Å": [1.787, 1.793, 1.799]}, "barrier_eV": [0.307, 0.296, 0.285]}, "biaxial_strain_on_(0 0 1)_unless_another_is_named": {"strain_%": [-2.0, -1.0, 0.0, 1.0, 2.0], "stress_GPa": [-7.88, -3.7, 0.0, 3.26, 6.12], "volume_change_per_unit_strain": 1.39, "lowest_form": {"mean_distance_from_Co_to_its_1_nearest_O_Å": [1.746, 1.736, 1.734, 1.746, 1.767]}, "saddle": {"plane": ["(0 1 0)", "(0 1 0)", null, "(0 0 1)", "(0 0 1)"], "mean_distance_from_Co_to_its_2_nearest_O_Å": [1.793, 1.792, 1.793, 1.805, 1.818]}, "barrier_eV": [0.198, 0.222, 0.296, 0.128, 0.051]}, "uniaxial_stress_along_[1 1 0]_unless_another_is_named": {"strain_%": [-1.0, 0.0, 1.0], "stress_GPa": [-3.4, 0.0, 3.19], "volume_change_per_unit_strain": 0.66, "lowest_form": {"direction": ["[1 -1 0]", null, "[1 1 0]"], "mean_distance_from_Co_to_its_1_nearest_O_Å": [1.732, 1.734, 1.736]}, "saddle": {"direction": ["[1 0 -1]", null, "[1 1 0]"], "mean_distance_from_Co_to_its_2_nearest_O_Å": [1.792, 1.793, 1.795]}, "barrier_eV": [0.226, 0.296, 0.163]}}, "run_times": ["r²SCAN relaxation and search for lower states of the perfect supercell, in the DFT code (160 atoms): 104 s on 8 vCPUs (AMD EPYC).", "r²SCAN relaxation and search for lower states, in the DFT code (161 atoms): 443 s on 8 vCPUs (Intel Xeon).", "r²SCAN relaxations and searches for lower states under strain of the perfect supercell, in the DFT code, 6 runs (160 atoms): 143 to 324 s each on 8 vCPUs (AMD EPYC).", "r²SCAN relaxations and searches for lower states under strain, in the DFT code (161 atoms): 2,003 s on 8 vCPUs (Intel Xeon).", "r²SCAN saddle search and search for lower states, in the DFT code (161 atoms): 2,720 s on 8 vCPUs (Intel Xeon).", "r²SCAN saddle searches and searches for lower states under strain, in the DFT code (161 atoms): 3,092 s on 8 vCPUs (AMD EPYC 9755).", "HSE06 relaxation and search for lower states of the perfect supercell, in the DFT code (160 atoms): 27 s on one H100.", "HSE06 relaxation and search for lower states, in the DFT code (161 atoms): 28 s on one H100.", "HSE06 saddle search and search for lower states, in the DFT code (161 atoms): 39 s on one H100.", "PBEsol relaxation and search for lower states of the perfect supercell, in the DFT code (160 atoms): 60 s on 8 vCPUs (AMD EPYC).", "PBEsol relaxation and search for lower states, in the DFT code (161 atoms): 163 s on 8 vCPUs (Intel Xeon).", "PBEsol saddle search and search for lower states, in the DFT code (161 atoms): 195 s on 8 vCPUs (Intel Xeon)."]}